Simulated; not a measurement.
{"formula": "K2TcCl6", "space_group": "Fm-3m", "property": "quasiparticle band gap", "method": {"name": "G₀W₀ from r²SCAN, without phonons or spin–orbit coupling, but for the values that name the coupling", "program": "VASP 6.6.1", "known_error": "We have no test on such magnets, and in our tests on 16 magnetic insulators of 3d metals, G₀W₀ from r²SCAN missed the measured gap, mostly an optical one, by 0.35 eV on average and by 1.1 at worst, and was usually too narrow."}, "notes": ["Whether the gap is direct is judged in the zone of the magnetic cell, which is twice as large as the crystal's primitive cell and folds its bands.", "Excitations within a partly filled d shell can absorb light far below this gap.", "VASP gives the quasiparticle levels, in the ground state's magnetic order, and our own scripts extrapolate them in k-points and basis and interpolate them between k-points.", "The remaining notes are on the crystal's structure and ground state.", "r²SCAN+rVV10 can choose the wrong magnetic order, or give one to a crystal that really has none."], "values": {"band_gap_eV": 3.55, "gap_type": "indirect", "least_direct_gap_eV": 3.78, "numerical_error_eV": 0.16, "band_gap_with_spin_orbit_eV": 3.52, "band_gap_in_r²SCAN_eV": 1.86, "quasiparticle_weight_at_valence_top": 0.76, "quasiparticle_weight_at_conduction_bottom": 0.75}, "structure": {"cell": {"a": 9.712}, "sites": [["K", "8c", 0.25, 0.25, 0.25], ["Tc", "4a", 0, 0, 0], ["Cl", "24e", 0.2426, 0, 0]], "relaxed_in": "r²SCAN+rVV10", "starting_structure": "a calculated one from the Materials Project"}, "ground_state": {"method": "r²SCAN+rVV10", "program": "our DFT code", "energy_above_hull_meV_per_atom": 0, "band_gap_eV": 1.85, "magnetic_order": "antiferromagnetic"}, "notes_on_the_results": {"notes": ["By their charge within the atoms' spheres, the states at the top are 46% Tc d and 35% Cl p, and those at the bottom 65% Tc d. In these runs r²SCAN's own gap is 1.86 eV. The electrons' permittivity ε∞, in the RPA on r²SCAN's orbitals, is 3.1 on the finest mesh. The quasiparticles' weights Z are 0.76 at the top and 0.75 at the bottom.", "Convergence: meshes of 2, 8 and 18 k-points, with the screening and the empty bands cut off at 100 eV, put the two edge states 3.59 eV apart. Extrapolating the mesh changes that by 0.00 eV, and extrapolating the basis by −0.04 eV. These steps are numerical, and only their sum is G₀W₀'s gap. The basis's effect was found on a coarse mesh, in the chemical cell with parallel spins, with cutoffs of up to 360 eV, and carried to these states by a fit on their orbitals. The gap's numerical error is about ±0.16 eV, mostly from the basis.", "With spin–orbit coupling and the spins along c, the gap is 3.52 eV. The shifts are those of like states in self-consistent r²SCAN+U, at the edges' k-points and others near them in energy. That run has a U of 4 eV, starts from the collinear filling of the d orbitals, and tries no other."]}, "run_times": {"this_property": ["Our DFT code, r²SCAN+rVV10 single point with band energies (18 atoms, 108 k-points, bands at 4 k-points, spin-polarised): 7 s on 16 vCPUs (AMD EPYC)."]}}